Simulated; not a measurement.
{"formula": "Ca2ZrPd9", "space_group": "P4/mmm", "property": "orbital make-up of the electronic states", "method": {"name": "r²SCAN, with Löwdin's projections of the states", "program": "our DFT code", "known_error": "In our tests on 61 crystals, our DFT code and VASP agreed within 0.05 eV on a centre and 1 point on a share nine times in ten, but another choice of orbitals often changes a share by 10 to 60% of itself, and typically moves a centre by 0.1 eV, or by 0.3 for an early metal's d and 0.7 for a metal's p."}, "notes": ["Our DFT code projects the states on free atoms' orbitals, made orthogonal by Löwdin's method, and our own script averages over energy, so counts and shares are approximate.", "A shell's centre is the mean energy of the middle 80% of its filled states, over all its element's atoms, and its marks are the means around their 10% and 90% points. Its count includes its share of the bonds, so a formally empty shell has one too.", "Energies are from the Fermi level, and states are counted down to −12 eV, or −17 for Zr 4d. A shell may have gaps between its marks, so its centre is a mean and needn't be a level. Weight in a distant band can pull a mark far out, and the centre too.", "Densities of states are of both spins, and are converged to about 5%, except beside narrow peaks and in dips. Those at the Fermi level are averaged over about 0.1 eV, so beside a steep edge they take in its tail.", "The rest of the states lies in shells that aren't named, such as most elements' outer s, or in no orbital, as between the atoms. Most metals' empty p shells aren't projected on, so their neighbours' counts and shares take in part of that weight.", "The empty d shell of Ca is projected on for the shares, and not for the counts.", "The d shell of Ca is wide enough to take in part of the neighbours' states, so its weight at the Fermi level can be too high."], "structure": {"cell": {"a": 4.053, "c": 12.222}, "sites": [["Ca", "2g", 0, 0, 0.3314], ["Zr", "1a", 0, 0, 0], ["Pd", "1c", 0.5, 0.5, 0], ["Pd", "2e", 0, 0.5, 0.5], ["Pd", "2h", 0.5, 0.5, 0.3287], ["Pd", "4i", 0, 0.5, 0.1564]], "relaxed_in": "r²SCAN", "starting_structure": "a calculated one from the Alexandria database"}, "values": {"filled_shells": {"Zr 4d": {"electrons_per_atom": 2.7, "centre_eV": -3.14, "lower_mark_eV": -4.8, "upper_mark_eV": -0.7}, "Pd 4d": {"electrons_per_atom": 9.4, "centre_eV": -2.49, "lower_mark_eV": -4.1, "upper_mark_eV": -0.9}}, "states_at_the_fermi_level_per_eV_per_atom": 0.51, "mean_states_per_eV_per_atom_in_ranges_from_the_fermi_level": {"−1.5 to 0 eV": 1.2, "−0.3 to 0 eV": 0.77, "0 to 0.3 eV": 0.34, "0 to 1.5 eV": 0.2}, "shares_at_the_fermi_level_percent": {"Pd 4d": 57, "Ca 3d": 9, "Zr 4d": 8, "the rest": 26}, "states_at_the_fermi_level_per_eV_per_atom_of_its_element": {"Ca 3d": 0.26, "Zr 4d": 0.48, "Pd 4d": 0.39}}, "ground_state": {"method": "r²SCAN", "program": "our DFT code", "energy_above_hull_meV_per_atom": 22, "magnetic_order": "none"}, "notes_on_the_results": {"notes": ["Within 1.5 eV of the Fermi level the density of states, per eV and atom and averaged over about 0.1 eV, is highest (2.54) at the lower end of that range. Within 1.5 eV of the Fermi level it is lowest (0.065) at +1.40 eV."]}, "run_times": {"this_property": ["Our DFT code, r²SCAN single point with density of states, 2 runs (12 atoms, 243 k-points, 1,536-point k-mesh for the density of states): 30 to 36 s each on 16 vCPUs (Intel Xeon).", "Of these, the runs added for the analysis of the shells (methods run: r²SCAN) used 9.6 vCPU-minutes.", "Of these, the runs added for the analysis of the Fermi level (methods run: r²SCAN) used 8.0 vCPU-minutes.", "A calculation may also rest on runs that weren't added for it."]}}